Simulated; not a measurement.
{"formula": "C22H40N14S4", "space_group": "P-1", "property": "refractive index and optical absorption", "method": {"name": "r²SCAN+rVV10 by independent particles, moved to HSE06's gap, without excitons, local fields, phonons or spin–orbit coupling", "program": "dft", "known_error": "In our tests on three crystals of molecules or rare-gas atoms the refractive index was 6 to 9% too high, partly because their relaxed cells are denser than the measured ones."}, "notes": ["Local fields, which are strong in a molecule or a molecular ion, would lower the index most along its bonds, and can halve the birefringence.", "The onsets rest on HSE06's gap, which is too narrow in such crystals, and leave out excitons, which lower a real edge and so take back much of that error, or reverse it. In our two tests, that gap lay 0.3 and 0.4 eV above the measured edge of absorption.", "Coordinates of k are in the reciprocal axes of the conventional cell.", "The remaining notes are on the crystal's structure and ground state.", "In a crystal of molecules, the gap in r²SCAN+rVV10 was typically 35 to 45% narrower than by G₀W₀ in our tests."], "structure": {"cell": {"a": 7.701, "b": 9.039, "c": 11.018, "alpha": 89.23, "beta": 82.3, "gamma": 86.54}, "sites": [["C", "2i", 0.014, 0.2048, 0.1172], ["C", "2i", 0.0441, 0.8909, 0.6649], ["C", "2i", 0.0448, 0.5608, 0.2846], ["C", "2i", 0.0459, 0.0995, 0.2066], ["C", "2i", 0.214, 0.0839, 0.9749], ["C", "2i", 0.2422, 0.9769, 0.064], ["C", "2i", 0.3133, 0.0738, 0.8493], ["C", "2i", 0.3478, 0.7613, 0.395], ["C", "2i", 0.4232, 0.5698, 0.8007], ["C", "2i", 0.4276, 0.8862, 0.45], ["C", "2i", 0.4218, 0.0295, 0.4015], ["H", "2i", 0.0225, 0.6712, 0.1221], ["H", "2i", 0.0443, 0.1465, 0.3969], ["H", "2i", 0.0822, 0.7029, 0.8615], ["H", "2i", 0.0842, 1.0003, 0.6329], ["H", "2i", 0.1107, 0.4277, 0.4251], ["H", "2i", 0.1583, 0.8129, 0.6582], ["H", "2i", 0.1909, 0.5307, 0.1179], ["H", "2i", 0.2332, 0.3913, 0.281], ["H", "2i", 0.2325, 0.1164, 0.7811], ["H", "2i", 0.2463, 0.7148, 0.4611], ["H", "2i", 0.2799, 0.387, 0.8107], ["H", "2i", 0.2866, 0.7982, 0.3153], ["H", "2i", 0.3325, 0.8814, 0.0399], ["H", "2i", 0.3198, 0.5303, 0.6447], ["H", "2i", 0.3611, 0.9597, 0.8284], ["H", "2i", 0.3596, 0.0536, 0.3201], ["H", "2i", 0.3811, 0.4213, 0.9409], ["H", "2i", 0.4284, 0.1405, 0.8424], ["H", "2i", 0.4474, 0.672, 0.3691], ["H", "2i", 0.45, 0.6869, 0.6387], ["N", "2i", 0.0898, 0.5909, 0.1659], ["N", "2i", 0.0964, 0.1977, 0.0027], ["N", "2i", 0.1336, 0.4498, 0.3337], ["N", "2i", 0.1603, 0.9838, 0.1777], ["N", "2i", 0.3475, 0.4545, 0.858], ["N", "2i", 0.3969, 0.5973, 0.6854], ["N", "2i", 0.493, 0.1411, 0.4504], ["S", "2i", 0.123, 0.3392, 0.6294], ["S", "2i", 0.4512, 0.3189, 0.1267]], "relaxed_in": "r²SCAN+rVV10", "starting_structure": "a measured one from the Crystallography Open Database"}, "values": {"refractive_index_at_long_wavelengths": 1.75, "electronic_permittivity": 3.05, "refractive_index_at_589_nm": 1.78, "refractive_index_at_589_nm_by_polarisation": {"at 24° from a": 1.71, "at 29° from b": 1.8, "nearly perpendicular to the ab plane": 1.85}, "birefringence_at_long_wavelengths": 0.134, "birefringence_at_589_nm": 0.145, "abbe_number": 26, "onset_of_direct_absorption_at_1_per_μm_eV": 3.93, "onset_above_band_gap_eV": 0.07, "onset_of_direct_absorption_at_10_per_μm_eV": 4.99, "direct_absorption_at_589_nm_per_μm": 0, "efficiency_of_an_ideal_solar_cell_0.5_μm_thick_by_direct_absorption_percent": 0.1}, "ground_state": {"method": "r²SCAN+rVV10", "program": "dft", "energy_above_hull_meV_per_atom": 122, "magnetic_order": "none"}, "notes_on_the_results": {"notes": ["Every transition is moved up by 0.96 eV, which makes the least direct gap 3.89 eV, as in HSE06. That is also its band gap, to within 0.02 eV.", "The transition across r²SCAN+rVV10's least direct gap, at a point near k = (0.02, 0.48, −0.37), is forbidden or nearly so: its Kane energy 2|p|²/m is under 0.01 eV. The first transition at that point whose mean Kane energy is 1 eV or more lies 1.42 eV higher.", "Some polarisation reaches 1 per μm at 3.90 eV, and at 4.18 eV all of them do, a spread of 0.28 eV. The first polarisation lies at 35° from c and the last at 48° from b, 62° apart. In between, the strongest absorption falls back to 1.6 per μm, at 4.10 eV.", "Up to 11 eV, the mean ε₂, smoothed by 0.1 eV, has 5 peaks, of which the lowest in energy and the most prominent are 3.0 at 5.1 eV, 3.8 at 6.1 eV, 3.4 at 6.9 eV and 3.1 at 8.0 eV."]}, "run_times": {"this_property": ["HSE06 single point with band energies (80 atoms, 12 k-points, bands at 7 k-points): 57 s on 32 vCPUs (Intel Xeon).", "r²SCAN+rVV10 single point with independent-particle optics (80 atoms, 24 k-points, 12-point k-mesh for the optics, 298 bands, k·p interpolation between the k-points): 1.7 min on 16 vCPUs (Intel Xeon).", "r²SCAN+rVV10 single point with independent-particle optics (80 atoms, 24 k-points, 1 k-point for the optics, 110 empty bands): 63 s on 16 vCPUs (Intel Xeon).", "Together these used 74 vCPU-minutes."]}}